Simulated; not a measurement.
{"formula": "Na2MnGeO4", "space_group": "Pc", "property": "refractive index and optical absorption", "method": {"name": "r²SCAN+U by independent particles, moved to HSE06's gap, without excitons, local fields, phonons or spin–orbit coupling", "program": "dft", "known_error": "We have no test on magnets, and in our tests on 54 other crystals with direct gaps over 1.2 eV, it missed the refractive index measured below the gap by 3% on average."}, "notes": ["In a magnet one shift for all transitions is crude, and those within an ion's own shell, which colour many such crystals, are missing.", "The onsets share the error of HSE06's gap. In our tests on eight chalcogenides of divalent manganese, HSE06 missed the measured gap by 0.3 eV on average, and was about 1 eV too narrow in the one oxide.", "The remaining notes are on the crystal's structure and ground state.", "In our tests on oxides of divalent Mn or Ni, the gap in r²SCAN with a U was mostly too narrow, by up to 1.8 eV.", "r²SCAN+U can choose the wrong magnetic order, or give one to a crystal that really has none."], "structure": {"cell": {"a": 5.41, "b": 5.768, "c": 8.92, "beta": 127.16}, "sites": [["Na", "2a", 0, 0.1676, 0], ["Na", "2a", 0.2529, 0.3226, 0.7555], ["Mn", "2a", 0.7383, 0.32, 0.2478], ["Ge", "2a", 0.4872, 0.1813, 0.5021], ["O", "2a", 0.1435, 0.1995, 0.4823], ["O", "2a", 0.4131, 0.3004, 0.2967], ["O", "2a", 0.5941, 0.1125, 0.0217], ["O", "2a", 0.7799, 0.336, 0.7054]], "relaxed_in": "r²SCAN+U (U = 1.7 eV on Mn)", "starting_structure": "a calculated one from the Open Quantum Materials Database"}, "values": {"refractive_index_at_long_wavelengths": 1.67, "electronic_permittivity": 2.79, "refractive_index_at_589_nm": 1.7, "refractive_index_at_589_nm_by_polarisation": {"at 26° from c": 1.69, "at 11° from a": 1.7, "along b": 1.71}, "birefringence_at_long_wavelengths": 0.012, "birefringence_at_589_nm": 0.014, "abbe_number": 30, "onset_of_direct_absorption_at_1_per_μm_eV": 3.48, "onset_above_band_gap_eV": 0.11, "onset_of_direct_absorption_at_10_per_μm_eV": 5.83, "direct_absorption_at_589_nm_per_μm": 0, "efficiency_of_an_ideal_solar_cell_0.5_μm_thick_by_direct_absorption_percent": 1.3}, "ground_state": {"method": "r²SCAN+U", "program": "dft", "energy_above_hull_meV_per_atom": 0, "magnetic_order": "antiferromagnetic"}, "notes_on_the_results": {"notes": ["Every transition is moved up by 0.97 eV, which makes the least direct gap 3.37 eV, as in HSE06. That is also its band gap.", "The transition across r²SCAN+U's least direct gap is weak: its Kane energy 2|p|²/m is 0.33 eV, as a mean over polarisations. No transition at that point up to 3.0 eV higher has a mean Kane energy of 1 eV.", "Some polarisation reaches 1 per μm at 3.41 eV, and at 3.53 eV all of them do, a spread of 0.12 eV. The first polarisation lies at 3° from a and the last along b, 90° apart.", "Up to 10 eV, the mean ε₂, smoothed, has a peak of 3.2 at 8.3 eV."]}, "run_times": {"this_property": ["HSE06 single point with band energies (32 atoms, 16 k-points, bands at 2 k-points, spin-polarised): 90 s on 16 vCPUs (AMD EPYC).", "r²SCAN+U single point with independent-particle optics, 2 runs (32 atoms, 96 k-points, spin-polarised): 1.7 min (1 k-point for the optics, 66 empty bands) and 41 min (115 empty bands) on 16 vCPUs (AMD EPYC).", "Together these used 12 vCPU-hours."]}}